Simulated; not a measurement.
{"formula": "VFeCoNi", "space_group": "Pmmm", "property": "plasma frequency and Fermi velocity", "method": {"name": "r²SCAN", "program": "The DFT code and BoltzTraP2 26.3.1", "known_error": "In our tests on 28 metals, its plasma frequencies missed the measured ones by 13% in the median and were mostly too high, most of all in the magnets Fe and FeSn, at 1.7 and 2.6 times the measured."}, "notes": ["BoltzTraP2 interpolated the bands from 686 irreducible k-points. The sums over the Fermi surface are at 300 K, without spin–orbit coupling. The plasma frequency is Drude's, unscreened. All electrons are taken to have one mean free path λ, which isn't calculated. Correlations that make electrons heavier are left out.", "These are the figures of the magnetic order that is given, and can change much with that order.", "The remaining notes are on the crystal's structure and ground state.", "r²SCAN puts the magnetic metals Cr, Fe and Co too low in energy beside many of their compounds, so one that has been made can seem unstable, most of all where that element is among its competing phases.", "r²SCAN can give a metal moments that are too large, or that the real one lacks, and can choose the wrong order."], "values": {"plasma_frequency_eV": 4.03, "rms_fermi_velocity_1e5_m_per_s": 4.05, "resistivity_times_mean_free_path_1e-16_ohm_m2": 13.8, "lowest_plasma_frequency_eV": 3.7, "highest_plasma_frequency_eV": 4.42, "resistivity_times_mean_free_path_along_best_axis_1e-16_ohm_m2": 10.8, "resistivity_times_mean_free_path_along_worst_axis_1e-16_ohm_m2": 17.3, "spin_polarisation_of_current_percent": -51}, "structure": {"cell": {"a": 3.584, "b": 3.532, "c": 3.57}, "sites": [["V", "1a", 0, 0, 0], ["Fe", "1d", 0.5, 0, 0.5], ["Co", "1f", 0.5, 0.5, 0], ["Ni", "1g", 0, 0.5, 0.5]], "relaxed_in": "r²SCAN", "starting_structure": "a calculated one from the Alexandria database"}, "ground_state": {"method": "r²SCAN", "program": "dft", "energy_above_hull_meV_per_atom": 83, "magnetic_order": "ferrimagnetic"}, "notes_on_the_results": {"notes": ["The plasma frequency is 4.42 eV along a, 3.94 along c and 3.70 along b, with a root mean square of 4.03.", "The resistivity times λ is 10.8 × 10⁻¹⁶ Ω m² along a, 15.1 along c and 17.3 along b, with a harmonic mean of 13.8.", "The mean plasma frequency is 1.99 eV for the majority spin and 3.51 eV for the minority spin, which add in squares. In these sums the two spins have 0.02 and 0.40 states per eV and atom, with root-mean-square velocities of 8.40 and 3.63 × 10⁵ m/s. With one relaxation time, the current's spin polarisation is 51%, in favour of the minority spin."]}, "run_times": {"this_property": ["r²SCAN single point with band energies, 3 runs (4 atoms, 4,394 k-points, spin-polarised): from 13 s (bands at 250 k-points) to 21 s (bands at 686 k-points) on 16 vCPUs (AMD EPYC), summing to 51 s.", "BoltzTraP2, band interpolation and Boltzmann transport, 2 runs (4 atoms, 10 bands): 21 s (250 irreducible k-points) and 21 s (686 irreducible k-points) on 4 vCPUs (AMD EPYC).", "Together these used 16 vCPU-minutes."]}}